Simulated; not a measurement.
{"formula": "Si", "space_group": "P6_3/mmc", "property": "point defect", "of": {"defect": "interstitial Li"}, "method": {"name": "HSE06 supercell at one k-point, with the atoms held where r²SCAN left them after a search in PBEsol, and corrected for its size", "program": "VASP 6.6.1, with our DFT code for the band gap and the permittivities, and pydefect 0.10.1 for the correction", "known_error": "This sort of defect wasn't checked systematically, but donors' levels deeper than 0.1 eV were 0.3 eV from measured ones on average, and anion vacancies' 0.5 eV."}, "notes": ["Charges from +1 to −1 were calculated, in a supercell of 48 atoms whose images lie 9.9 Å apart. There, at one mean-value k-point, away from Γ, VASP relaxed seven defect structures with PBEsol, and then, with r²SCAN, the best at each charge that the defect held. A relaxation stops, often at its first step in the second functional, once it is predicted to gain under 4 meV more in the first or 8 meV in the second, and that gain is counted. One that runs out of steps may have up to 50 meV left. The size correction (after Kumagai and Oba) uses a static permittivity of 11.4 to 12.3 by axis.", "Only the nearest neighbours are listed, so longer bonds may be left out.", "A shallow level's depth isn't the hybrid's own, since the model takes its mass and permittivity from the study in r²SCAN."], "caution": "Some of these results are doubtful; see the notes after them.", "structure": {"cell": {"a": 3.833, "c": 6.341}, "sites": [["Si", "4f", "1/3", "2/3", 0.0631]], "relaxed_in": "r²SCAN", "starting_structure": "a calculated one from the Materials Project"}, "values": {"host_band_gap_eV": 0.97, "stable_charges": [1, 0], "transition_levels": [{"charges": "+1/0", "above_valence_band_eV": 0.94, "below_conduction_band_eV": 0.03, "kind": "shallow donor"}]}, "measured": ["Measured on Si (Fd-3m): defect level below the conduction band 0.034 eV (for Li, donor, interstitial).", "Measured on Si (Fd-3m): defect level below the conduction band 31 meV (for Li, donor, interstitial).", "Measured on Si (Fd-3m): defect level below the conduction band 0.031 eV (for Li, donor, interstitial).", "Measured on Si (Fd-3m): defect level below the conduction band 0.03 eV (for Li, interstitial donor).", "Measured on Si (Fd-3m): defect level below the conduction band 31 meV, or 0.031 eV (for Li, donor, interstitial)."], "ground_state": {"method": "r²SCAN", "program": "our DFT code", "energy_above_hull_meV_per_atom": 13, "magnetic_order": "none"}, "notes_on_the_results": {"notes": ["VASP then ran HSE06 on two of the defect's structures and on the perfect cell, with the atoms held. Those are the states that were stable in r²SCAN or might become so, and the hybrid hasn't tested any other charge. The valence-band top is the perfect cell's highest level, moved by r²SCAN's step from its k-point to the true top, and the gap of 1.0 eV is HSE06's by our DFT code.", "As the Fermi level rises through the gap, the defect's charge goes from +1 to 0. (+1/0) is shallow: no deeper state of its electron was found, and a hydrogen-like model with a calculated band mass of 0.28 free-electron masses binds it by roughly 0.028 eV. No negative state was found to be stable in the gap.", "Counting from the valence-band top, the study from r²SCAN's energies, in the same gap, has (+1/0) shallow, about 0.028 eV from the conduction-band bottom by a hydrogen-like model.", "At a charge of +1, it has 12 Si at 2.56 to 2.98 Å.", "In HSE06 some of the charge is in a band at a charge of 0, so that state is left out.", "These further numbers aren't settled. A state at a charge of 0 isn't counted, since some of the charge is in a band. If it is counted, then by HSE06's own states, at +1 and 0, (+1/0) lies 0.22 eV inside the conduction band. The energy of so spread an electron depends on the cell. At its one k-point, the perfect crystal's lowest empty level lies 0.58 eV above the conduction-band bottom, and the electron gains up to 0.14 eV by exchange with itself.", "The remaining notes are on the crystal's structure and ground state.", "Another structure of this formula, a measured one (COD 4104917) in space group Fd-3m, lies 13 meV per atom below the crystal.", "At its size, the gap in r²SCAN is typically 20 to 40% too narrow, by our tests, and can be under half the real one."]}, "run_times": {"this_property": ["Our DFT code, r²SCAN single point (4 atoms, 144 k-points): 10 s on 4 vCPUs (Intel Xeon).", "Our DFT code, HSE06 single point with band energies (4 atoms, 245 k-points, bands at 2 k-points): 12 s on 16 vCPUs (AMD EPYC).", "Our DFT code, r²SCAN single point with band energies (4 atoms, 320 k-points, bands at 4 k-points): 13 s on 4 vCPUs (Intel Xeon).", "Our DFT code, r²SCAN DFPT Γ-point phonons, permittivity and Born charges with their ground state (4 atoms, 320 k-points, 1,568-point k-mesh for the density and further k-points of its own for the field's response): 2.9 min on 4 vCPUs (Intel Xeon).", "pydefect, finite-size charge corrections, 8 runs: 1 to 3 s each on 4 vCPUs, summing to 15 s.", "Its runs, timed or not, include those on the perfect crystal, and the semilocal search for the defect's structures."]}}